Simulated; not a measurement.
{"formula": "CsGdSe2", "space_group": "R-3m", "property": "band gap", "method": {"name": "HSE06, without phonons or spin–orbit coupling", "program": "dft", "known_error": "In our tests on 150 semiconductors to which it gave 1 to 4 eV, HSE06 missed the measured gap by 0.3 eV on average, and was up to about 1 eV too narrow in ionic ones."}, "notes": ["Whether the gap is direct is judged in the zone of the magnetic cell, which is twice as large as the crystal's primitive cell and folds its bands.", "HSE06 with spin–orbit coupling isn't set up here for magnets.", "The remaining notes are on the crystal's structure and ground state.", "r²SCAN+rVV10 can choose the wrong magnetic order, or give one to a crystal that really has none."], "values": {"band_gap_eV": 2.62, "gap_type": "indirect", "least_direct_gap_eV": 2.72, "band_gap_with_spin_orbit_eV": null}, "structure": {"cell": {"a": 4.256, "c": 24.956}, "sites": [["Cs", "3a", 0, 0, 0], ["Gd", "3b", 0, 0, 0.5], ["Se", "6c", 0, 0, 0.2294]], "relaxed_in": "r²SCAN+rVV10", "starting_structure": "a calculated one from the Alexandria database"}, "ground_state": {"method": "r²SCAN+rVV10", "program": "dft", "energy_above_hull_meV_per_atom": 0, "band_gap_eV": 2.16, "magnetic_order": "antiferromagnetic"}, "run_times": {"this_property": ["HSE06 single point with band energies (8 atoms, 30 k-points, bands at 5 k-points, spin-polarised): 33 s on 16 vCPUs (AMD EPYC).", "PBEsol+U single point (8 atoms, 10 k-points, spin-polarised): 7 s on 4 vCPUs (Intel Xeon).", "HSE06 single point (8 atoms, 30 k-points, spin-polarised): 20 s on 16 vCPUs (AMD EPYC).", "Together these used 15 vCPU-minutes."]}}